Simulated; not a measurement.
{"formula": "Y4SnGeTe2", "space_group": "I-4m2", "property": "plasma frequency and Fermi velocity", "method": {"name": "r²SCAN+rVV10", "program": "The DFT code and BoltzTraP2 26.3.1", "known_error": "In our tests on 28 metals, its plasma frequencies missed the measured ones by 13% in the median and were mostly too high, most of all in the magnets Fe and FeSn, at 1.7 and 2.6 times the measured."}, "notes": ["BoltzTraP2 interpolated the bands from 1590 irreducible k-points. The sums over the Fermi surface are at 300 K, without spin–orbit coupling. The plasma frequency is Drude's, unscreened. All electrons are taken to have one mean free path λ, which isn't calculated. Correlations that make electrons heavier are left out."], "structure": {"cell": {"a": 6.098, "c": 12.277}, "sites": [["Y", "4e", 0, 0, 0.2454], ["Y", "4f", 0, 0.5, 0.0148], ["Sn", "2a", 0, 0, 0], ["Ge", "2c", 0, 0.5, 0.25], ["Te", "2b", 0, 0, 0.5], ["Te", "2d", 0, 0.5, 0.75]], "relaxed_in": "r²SCAN+rVV10", "starting_structure": "a calculated one from the Alexandria database"}, "values": {"plasma_frequency_eV": 1.7, "rms_fermi_velocity_1e5_m_per_s": 5.04, "resistivity_times_mean_free_path_1e-16_ohm_m2": 89.6, "lowest_plasma_frequency_eV": 1.61, "highest_plasma_frequency_eV": 1.88, "resistivity_times_mean_free_path_along_best_axis_1e-16_ohm_m2": 72.1, "resistivity_times_mean_free_path_along_worst_axis_1e-16_ohm_m2": 102}, "ground_state": {"method": "r²SCAN+rVV10", "program": "dft", "energy_above_hull_meV_per_atom": 35, "magnetic_order": "none"}, "notes_on_the_results": {"notes": ["The plasma frequency is 1.61 eV in the ab plane and 1.88 along c, with a root mean square of 1.70. On their own k-mesh, these sums have 0.12 states per eV and atom at the Fermi level.", "The resistivity times λ is 102 × 10⁻¹⁶ Ω m² in the ab plane and 72.1 along c, with a harmonic mean of 89.6."]}, "run_times": {"this_property": ["r²SCAN+rVV10 single point with band energies (8 atoms, 200 k-points, bands at 46 k-points): 21 s on 4 vCPUs (AMD EPYC).", "r²SCAN+rVV10 single point with band energies, 6 runs (8 atoms, 200 k-points): from 14 s (bands at 100 k-points) to 39 s (bands at 1,590 k-points) on 16 vCPUs, summing to 2.3 min.", "BoltzTraP2, band interpolation and Boltzmann transport, 4 runs (8 atoms, 7 bands): from 3 s (100 irreducible k-points) to 24 s (1,590 irreducible k-points) on 4 vCPUs (AMD EPYC), summing to 36 s.", "Together these used 40 vCPU-minutes."]}}